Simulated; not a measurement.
{"formula": "PdCuAu", "space_group": "I4mm", "property": "plasma frequency and Fermi velocity", "method": {"name": "r²SCAN", "program": "The DFT code and BoltzTraP2 26.3.1", "known_error": "In our tests on 28 metals, its plasma frequencies missed the measured ones by 13% in the median and were mostly too high, most of all in the magnets Fe and FeSn, at 1.7 and 2.6 times the measured."}, "notes": ["BoltzTraP2 interpolated the bands from 387 irreducible k-points. The sums over the Fermi surface are at 300 K, without spin–orbit coupling. The plasma frequency is Drude's, unscreened. All electrons are taken to have one mean free path λ, which isn't calculated. Correlations that make electrons heavier are left out."], "values": {"plasma_frequency_eV": 6.74, "rms_fermi_velocity_1e5_m_per_s": 9.45, "resistivity_times_mean_free_path_1e-16_ohm_m2": 10.4, "lowest_plasma_frequency_eV": 6.68, "highest_plasma_frequency_eV": 6.86, "resistivity_times_mean_free_path_along_best_axis_1e-16_ohm_m2": 10.1, "resistivity_times_mean_free_path_along_worst_axis_1e-16_ohm_m2": 11.1}, "structure": {"cell": {"a": 2.904, "c": 10.394}, "sites": [["Pd", "2a", 0, 0, 0], ["Cu", "2a", 0, 0, 0.3491], ["Au", "2a", 0, 0, 0.688]], "relaxed_in": "r²SCAN", "starting_structure": "a calculated one from the Alexandria database"}, "ground_state": {"method": "r²SCAN", "program": "dft", "energy_above_hull_meV_per_atom": 20, "magnetic_order": "none"}, "notes_on_the_results": {"notes": ["The plasma frequency is 6.68 eV in the ab plane and 6.86 along c, with a root mean square of 6.74. On their own k-mesh, these sums have 0.28 states per eV and atom at the Fermi level.", "The resistivity times λ is 10.1 × 10⁻¹⁶ Ω m² in the ab plane and 11.1 along c, with a harmonic mean of 10.4."]}, "run_times": {"this_property": ["r²SCAN single point with band energies, 3 runs (3 atoms, 1,125 k-points): from 12 s (bands at 161 k-points) to 17 s (bands at 387 k-points) on 4 vCPUs (AMD EPYC), summing to 44 s.", "BoltzTraP2, band interpolation and Boltzmann transport, 2 runs (3 atoms, 3 bands): 7 s (161 irreducible k-points) and 7 s (387 irreducible k-points) on 4 vCPUs (AMD EPYC).", "Together these used 3.9 vCPU-minutes."]}}